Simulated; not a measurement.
{"formula": "La2Co2SnC", "space_group": "Immm", "property": "electric field gradients and quadrupole couplings", "method": {"name": "r²SCAN", "program": "dft", "known_error": "In our tests on 74 crystals, none a known magnet or with a U, 83 quadrupole couplings lay typically 10% from the measured ones, but small ones can be far off, and in four salts with nearly degenerate d orbitals Fe's Mössbauer splittings were mostly 1.6 to 3 times too large."}, "notes": ["The gradients are for atoms at rest. Vzz is the tensor's principal value of largest size. A coupling is the size of eQVzz/h, for the isotope's tabulated quadrupole moment Q (Stone, IAEA, INDC(NDS)-0833, 2021).", "Spin–orbit coupling is left out, which can move the gradients at and beside Sn. In our tests it moved some heavy elements' by next to nothing, and Bi's in Bi₂Se₃ by over half.", "The gradients are those of the magnetic state, whose order, uneven filling of the orbitals or slight distortion can give a site a gradient or an asymmetry that the structure's symmetry forbids. Where it makes a site's atoms differ, the largest is given. An NQR line leaves out the hyperfine field of that order, which would split it.", "The remaining notes are on the crystal's structure and ground state.", "r²SCAN puts the magnetic metals Cr, Fe and Co too low in energy beside many of their compounds, so one that has been made can seem unstable, most of all where that element is among its competing phases.", "r²SCAN can give a metal moments that are too large, or that the real one lacks, and can choose the wrong order."], "caution": "Some of these results are doubtful; see the notes after them.", "structure": {"cell": {"a": 4.379, "b": 6.179, "c": 8.98}, "sites": [["La", "4i", 0, 0, 0.3096], ["Co", "4g", 0, 0.2169, 0], ["Sn", "2b", 0, 0.5, 0.5], ["C", "2d", 0.5, 0, 0.5]], "relaxed_in": "r²SCAN", "starting_structure": "a calculated one, made by putting other elements into a structure from the Materials Project or the Crystallography Open Database and relaxing it with the learned potential PET-OMat"}, "values": {"sites": {"La": {"Vzz_1e21_V_per_m2": 10.2, "asymmetry": 0.33, "isotope": "139La", "quadrupole_coupling_size_MHz": 50.7, "highest_NQR_line_MHz": 10.7}, "Co": {"Vzz_1e21_V_per_m2": 1.56, "asymmetry": 0.91, "Vzz_axis": "along c", "isotope": "59Co", "quadrupole_coupling_size_MHz": 15.8, "highest_NQR_line_MHz": 3.09}, "Sn": {"Vzz_1e21_V_per_m2": -11.5, "asymmetry": 0.08}, "C": {"Vzz_1e21_V_per_m2": -3.42, "asymmetry": 0.11}}}, "ground_state": {"method": "r²SCAN", "program": "dft", "energy_above_hull_meV_per_atom": 108, "magnetic_order": "antiferromagnetic"}, "notes_on_the_results": {"notes": ["By Löwdin's projections, Co's d orbitals hold 7.86 electrons, and dxy + dx²−y² − (dxz + dyz)/2 − dz² is −0.31, with z along the axis of Vzz. These counts move charge from anions to cations, so they compare only between sites with like neighbours, and to about 0.03 electron. A positive imbalance makes Vzz more positive, but uneven p orbitals, which aren't counted, often outweigh it.", "At La, Sn and C, a coarser mesh of k-points may change the gradient by up to a quarter, or by 0.04 × 10²¹ V/m² where it is small.", "Where the asymmetry is near 1, Vzz's sign and axis say little."]}, "run_times": {"this_property": ["r²SCAN single point with electric field gradients, 2 runs (12 atoms, spin-polarised): 73 s (384 k-points) and 2.1 min (864 k-points) on 16 vCPUs (AMD EPYC).", "r²SCAN single point (12 atoms, 384 k-points, spin-polarised): 83 s on 16 vCPUs (AMD EPYC).", "Together these used 76 vCPU-minutes."]}}